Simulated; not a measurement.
{"formula": "LaZrZn2", "space_group": "P4/mmm", "property": "electric field gradients and quadrupole couplings", "method": {"name": "r²SCAN", "program": "dft", "known_error": "In our tests on 74 crystals, 83 quadrupole couplings of various elements lay typically 10% from the measured ones, and within 25% four times in five, though small ones can be far off."}, "notes": ["The gradients are for atoms at rest. Vzz is the tensor's principal value of largest size. A coupling is the size of eQVzz/h, for the isotope's tabulated quadrupole moment Q (Stone, IAEA, INDC(NDS)-0833, 2021)."], "caution": "Some of these results are doubtful; see the notes after them.", "values": {"sites": {"La": {"Vzz_1e21_V_per_m2": -14.5, "asymmetry": 0.0, "Vzz_axis": "along c (towards a neighbouring Zr)", "isotope": "139La", "quadrupole_coupling_size_MHz": 72.2, "highest_NQR_line_MHz": 15.5}, "Zr": {"Vzz_1e21_V_per_m2": 8.93, "asymmetry": 0.0, "isotope": "91Zr", "quadrupole_coupling_size_MHz": 38.0, "highest_NQR_line_MHz": 11.4}, "Zn": {"Vzz_1e21_V_per_m2": -0.27, "asymmetry": 0.0, "isotope": "67Zn", "quadrupole_coupling_size_MHz": 0.809, "highest_NQR_line_MHz": 0.243}}}, "structure": {"cell": {"a": 3.486, "c": 7.216}, "sites": [["La", "1a", 0, 0, 0], ["Zr", "1b", 0, 0, 0.5], ["Zn", "2h", 0.5, 0.5, 0.2979]], "relaxed_in": "r²SCAN", "starting_structure": "a calculated one from the Alexandria database"}, "ground_state": {"method": "r²SCAN", "program": "dft", "energy_above_hull_meV_per_atom": 54, "magnetic_order": "none"}, "notes_on_the_results": {"notes": ["At Zr and Zn, a coarser mesh of k-points may change the gradient by up to a quarter, or by 0.04 × 10²¹ V/m² where it is small."]}, "run_times": {"this_property": ["r²SCAN single point with electric field gradients (4 atoms, 11,264 k-points): 18 s on 16 vCPUs (AMD EPYC).", "r²SCAN single point with electric field gradients (4 atoms, 4,536 k-points): 32 s on 4 vCPUs (AMD EPYC).", "Together these used 6.9 vCPU-minutes."]}}